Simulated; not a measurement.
{"fragment": "Hf(HI)N", "formula": "HfHNI", "face": "HfN(100)", "about": "Part of a network of reactions for the thermal atomic layer deposition of HfN on itself. The slab was cut from the crystal at rev-vdW-DF2's lattice (a = 4.529 Å), and is 6.9 Å thick, with its lowest 50% of atoms held and Hf and N outermost. In rev-vdW-DF2 it had the lowest surface energy of 6 endings with the film's own formula, of 6 low-index faces that aren't polar, each in its smallest cell. In rev-vdW-DF2's tests of this slab with Cl, CO and an adatom, a finer k-mesh than the energies' moved an energy of adsorption by up to 0.02 eV (1.1%), a wider cell (where the site was the same) by 0.01 eV (0.6%), and more held layers by 0.07 eV (3.0%), where the percentages are of those energies' mean size. Its low work function can bring the program's warning of density in the vacuum, but 7.5 Å more vacuum moved the energies of NH₃, NH₂ and Br by at most 0.001 eV (0.1% of their binding). Vibrations are taken on a rigid slab, so by the reduced mass the stretch of a bond to one of its N, other than H's, can be a quarter or more too low.", "method": "Plane-wave PAW DFT. rev-vdW-DF2 made the structures and vibrations, from starts that learned potentials proposed, and r²SCAN+rVV10, optB88-vdW and RPBE are single points on those structures. optB88-vdW is close kin to rev-vdW-DF2, so their agreement shows little, and RPBE has no dispersion, so it binds large fragments too weakly. A star marks what is adsorbed. Each fragment is alone in its cell on a clean face, where a film that grows is crowded and rough. Energies are electronic, with no zero-point energy unless they say so. The slab is Hf40N40, with its lowest 40 atoms held, in a cell of 1.03 nm² by 25 Å, with a dipole correction. Its k-mesh is 2×2 shifted for structures and 3×3 for energies, which are extrapolated from a Gaussian smearing of 0.2 eV. Each energy had a search for lower electronic states. rev-vdW-DF2's also tested for a magnet, and the other methods have spin only where it found one. Free molecules and solids were relaxed in rev-vdW-DF2 too, in cells and meshes of their own, and each method has one cutoff for them and the slab. Atoms count as bonded within 1.22 times the sum of their covalent radii plus 0.1 Å, and hollows of different stacking aren't told apart. Wavenumbers are with the slab held still, so by the reduced mass the stretch of a bond to one of its atoms is too low, by up to about half where that atom is much the lighter.", "search": "The learned potential PET-MAD relaxed 112 starts, which were made by docking it at random sites. It then tried 64 changes to the lowest. Another learned potential relaxed 144 more starts. DFT relaxed 5 of the proposed structures.", "known_errors": ["Against 9 binding energies of H, O and small molecules on Ru, Rh and Ir, derived from measurements, the mean absolute error was 0.33 eV (29% of the mean size) in rev-vdW-DF2, 0.49 (43%) in r²SCAN+rVV10, 0.33 (29%) in optB88-vdW and 0.29 (25%) in RPBE. In rev-vdW-DF2, all of them were too strong. RPBE's error is mostly that of NH₃ and two alkanes, which it binds too weakly or not at all. In rev-vdW-DF2, 7 differences between them of over 0.2 eV (0.61 on average) were 25% off, and 100% had the right sign. So rev-vdW-DF2 missed our pass mark (0.2 eV and 25%, with differences under 50% off and 85% right in sign). Trends between faces are barely tested. No measured case had a halogen, a precursor or a large ligand, or was on Mo or a compound.", "In all 26 whole reactions that were checked against tabulated enthalpies (of metal halides, carbonyls and RuO₄), all four methods put the way from the gaseous precursor to the film too far uphill, by a mean 1.6 to 1.9 eV a molecule (47% to 57% of the mean size). Their spread doesn't show this error, and how it's shared among the steps is unknown.", "A random 75 early fragments were searched again, about three times as hard and from another seed. In rev-vdW-DF2 that found a state over 0.1 eV lower (3% of a mean formation energy) in 6 of them, by at most 0.8 eV. The larger ones among them had had about 50 to 65 starts on PET-MAD, where later ones have 112."], "first_starts_that_became_something_else_on_PET-MAD": {"HfNI* + H*": 77, "Hf(NH)I*": 6, "HfHNI*": 5, "HfN* + HI*": 3}, "formation_energy_eV": {"reaction": "Hf(solid) + HI(g) + NH3(g) → Hf(HI)N* + 1.5 H2(g)", "rev-vdW-DF2": -0.24, "r²SCAN+rVV10": -0.46, "optB88-vdW": -0.56, "RPBE": 0.45, "range": "1.01 eV, 236% of their mean size (0.32 eV without RPBE)", "signs": "differ, but only by RPBE's"}, "in_rev-vdW-DF2": {"bonded": "Hf to 4 Hf and 1 N; N to 1 Hf", "bonds_to_the_slab_Å": {"Hf1–N(s)": [2.13], "Hf1–Hf(s)": [2.99, 3.11, 3.27, 3.29], "N4–Hf(s)": [1.99]}, "own_bonds_Å": {"Hf1–I2": 2.92, "I2–H3": 1.82, "Hf1–N4": 1.88}, "bader_charge_e": -0.57, "bader_charges_e": {"Hf1": 1.24, "I2": -0.24, "H3": -0.17, "N4": -1.4}, "work_function_eV": {"clean": 2.87, "with_it": 3.78}, "d_band_centre_of_the_bonded_atoms_when_clean_eV": 1.44, "largest_move_of_a_slab_atom_Å": 0.34, "wavenumbers_cm-1": "19 29 54 98 104 158 182 284 347 598 745 1247", "poses_and_their_eV_above_it_on_the_structures_mesh": [["Hf to 4 Hf and 1 N; N to 1 Hf", 0.0], ["Hf to 4 Hf and 1 N; I to 1 Hf; N to 1 Hf", 0.0], ["Hf to 4 Hf and 1 N; I to 1 Hf; N to 1 Hf", 0.05], ["Hf to 4 Hf and 1 N; N to 1 Hf", 0.16]], "structure_Å": "Hf1 0.00 0.00 2.13; I2 -2.59 0.36 3.43; H3 -3.07 -0.02 5.15; N4 0.98 1.60 2.14; Hf(s) 1.14 1.97 0.19; Hf(s) 2.16 -1.18 -0.05; Hf(s) -2.01 0.93 -0.05; Hf(s) -0.93 -2.20 -0.10; N(s) 0.08 -0.09 0.00"}, "doubts": ["Some of these results are doubtful; see the notes after them."], "notes_on_the_results": {"doubts": ["In DFT 1 of its 5 starts didn't stay whole, and the lowest of those became HfNI* + H*, so this minimum may be a high and short-lived one, whose energy is no guide to how strongly the face binds it."]}, "run_times": ["a search for a fragment's poses with the learned potential PET-MAD (84 atoms): 412 s on 16 vCPUs (AMD EPYC).", "relaxations with a learned potential, and not DFT (84 atoms): 22 s on one shared H100.", "rev-vdW-DF2 relaxation of a slab, 6 runs (80 to 84 atoms): 41 to 618 s each on 16 vCPUs (AMD EPYC, Intel Xeon).", "rev-vdW-DF2 single point on a slab, with a search for lower electronic states, 4 runs (80 to 84 atoms): 50 to 844 s each on 16 vCPUs (AMD EPYC, Intel Xeon).", "r²SCAN+rVV10 single point on a slab, with a search for lower electronic states, 2 runs (80 to 84 atoms): 185 to 500 s each on 16 vCPUs (AMD EPYC, Intel Xeon).", "optB88-vdW single point on a slab, with a search for lower electronic states, 2 runs (80 to 84 atoms): 68 to 94 s each on 16 vCPUs (AMD EPYC).", "RPBE single point on a slab, with a search for lower electronic states, 2 runs (80 to 84 atoms): 60 to 65 s each on 16 vCPUs (AMD EPYC).", "rev-vdW-DF2 force constants of an adsorbate by finite differences in the DFT code (84 atoms): 792 s on 16 vCPUs (Intel Xeon)."]}